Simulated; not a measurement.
{"film": "amorphous In–Ga–Zn oxide (In:Ga:Zn = 2:1:2)", "defect": "one added O", "series": "Added O atoms in amorphous In–Ga–Zn oxide (In:Ga:Zn = 2:1:2), from site to site", "method": "Plane-wave PAW DFT in our DFT code, at the one k-point (¼, ¼, ¼) and at the film's own fixed lattice. r²SCAN found the structures, with the middle of a smooth cutoff at 330 eV in the searches and then at 540 eV. HSE06, DD-PBE0 and HISS are single points at those structures, at 510 eV. DD-PBE0 has 1/ε∞ = 0.265 of exact exchange, by the film's calculated ε∞, and HISS is a double range-separated hybrid. An even number of electrons was relaxed without spin, and then tested for a lower magnetic state in r²SCAN, but in the hybrids only at a peroxide's saddles with a narrow gap. \"HSE06, relaxed\" is no single point, but has each structure converged again in HSE06. At each charge DFT relaxed starting structures about the site. Where a first round of those gave a form of the wanted sort, with an even number of electrons, a learned potential proposed more. The lowest form of that sort was taken, which needn't be the lowest in the cell. Where hops were searched, it then settled, step by step, into any lower minimum that it reaches with its charge kept, either over less than 0.2 eV or, if that minimum is no hop away, by a way no higher than its lowest hop. The film wasn't annealed about it. At −2 the added O is an oxide ion like the rest, and is taken to be the one that is left over when all O are matched to the perfect film's sites by the least movement. At 0 two O are bonded, as a peroxide. The first starts lay within about 3.5 Å of the chosen O, and were followed wherever they relaxed to. The charge −1, which has one hole within 4.2 Å of the added O, was searched from their forms. A single hole counts as trapped if two atoms have at least 0.45 of its spin in r²SCAN, by Hirshfeld's moments. r²SCAN tends to spread a hole, and to distort the film too little about it. It may find none where a hybrid would, and the hybrids' single points may bind one too weakly. That, or a missed form, would make the correlation energy U too low. So a hole was also relaxed in HSE06 directly, with the metals pushed back from one O near the defect, and the spin set there. It began from r²SCAN's lowest minimum, or from the form with no hole, and r²SCAN's starts may include its result. In \"HSE06, relaxed\", levels and comparisons between sites take the lower of the two forms, unless that hole went over 4.2 Å away. Where it's over 0.1 eV the lower, those comparisons leave out the other methods' values that involve this charge, as a film's means always do. They leave out those values in every method where HSE06's hole didn't stay at the defect, and r²SCAN's lies over 0.2 eV above one that spread or went elsewhere. A formation energy has the Fermi level at the same method's conduction edge, counts O from ½O₂ at rest, and has Kumagai and Oba's correction for a charge's images. A level (q/q′) is the Fermi level at which those charges' lowest forms tie. Unless they say otherwise, levels are counted from the same method's conduction edge in the perfect cell, with its atoms at rest, so a positive one is in the band. The valence edge is that cell's highest filled level, and a level under it means that the holes would rather be in the band. Two charges' forms may lie at different places, and what is calculated from both then includes the energy of that move. The edges are from a 2×2×2 mesh through Γ. Electrons that spread over more than a quarter of the atoms are the band's, and give no value. Atoms' charges and spins, lengths and harmonic wavenumbers are r²SCAN's, the last with all but the defect's own atoms held. A free energy adds the ideal gases, those atoms' modes and an O₂'s spin states, less the chosen O's three modes for each O of the film that those atoms include or replace, and no other change in the film's vibrations or edges. To see whether the glass itself had relaxed, each of r²SCAN's forms was undone and relaxed, which can miss a gain. A form one hop away wasn't, and may include one. It's the end of a hop that was recorded, and others may end lower. In, Ga and Zn count as bonded to O, F or N within 2.65, 2.35 and 2.5 Å, and to Cl within 0.35 more. Two anions are bonded within 2.1 Å, or 2.3 with Cl. A metal's count of O leaves out an added O₂. Its bond to O is broken or made if it passes that length by 0.15 Å on both sides. Coordinates are in Å from the middle of the defect's anions, or from the O that has most of a lone hole, as are a form's distances to the chosen site and to other forms. The film's change leaves out any atom that is added or taken out, with its bonds.", "film's_making": "The film is modelled by 7 cubic, periodic and stoichiometric cells of 161 atoms, with no surface and no hydrogen of their own. A learned potential cooled each from a melt, at 10 K/ps from 1,900 to 700 K, at no pressure. 1 more of this film's cells was dropped for beginning to crystallise. r²SCAN relaxed the cells to zero pressure, though a cube keeps a shear stress of about 1 GPa, and aged them: it put a vacancy (neutral, and +2) or a proton at each O, or a hydride beside each metal atom, relaxed, undid that and relaxed again, and kept any form that was over 0.04 eV lower with no O–O or metal–metal bond. A wider search can still find lower ones. A sputtered or ALD film isn't made so, and its structure may differ.", "known_errors": "At 30 sites of ten such defects in three compositions, r²SCAN's search was repeated with up to twice the starts and other random shakes. Of their 55 forms, 51 kept their energy within 0.05 eV. The other four differed by 0.3 to 0.5 eV (20 to 35% of r²SCAN's mean gap), two each way, so a search can miss a lower form. In cells four times as large, relaxed again in r²SCAN at the lower cutoff and with no new search, 55 formation energies moved by 0.13 eV, and 39 levels by 0.12 (root mean squares; both about 9% of that gap). Those of charged added O, of two holes and of two trapped electrons moved by up to 0.5. At the same structures, 16 r²SCAN levels differed in VASP by 0.04 eV, and 47 formation energies by 0.08 (root mean squares; 3 and 6% of that gap). From each method's conduction edge, 27 two-electron levels of added O, and of N, F or Cl in an O's place, lay on average 0.60 eV higher in r²SCAN than in the RPA with G₀W₀'s edge, and 0.42 higher in HSE06 (20 and 14% of G₀W₀'s gap). DD-PBE0's and HISS's differed from the RPA's by 2 and 4% of it (root mean squares).", "lab_check": "No energy or level of this defect in an amorphous film was compared with a measurement, so those and their trends with composition are unchecked. We found no sound measured energy of a peroxide of In, Ga or Zn. In crystals, the enthalpies of making Li₂O₂, SrO₂ and BaO₂ from their metals' oxides and O₂ were compared with measured ones, at 298 K and with r²SCAN's harmonic modes. HSE06's were too high by 0.29 eV for each added O (a root mean square; 49% of their size), which misses our bar of 0.2 eV, DD-PBE0's by 49%, HISS's by 41% and r²SCAN's by 27%. HSE06's changes between metals were off by 17% of the measured changes, within our bar of 50%. HSE06's gap of amorphous InGaZnO₄ is 21% under measured ones, and DD-PBE0's and HISS's are 8 to 9% over.", "cell": {"atoms": "In28 Ga14 Zn28 O91", "side_Å": 12.74, "film's_density_g/cm³": 6.03}, "site": "cell 1, site 93, an O that was chosen at random, apart from its cell's others", "cell's_gap_eV": {"r²SCAN": 1.28, "HSE06": 2.4, "DD-PBE0": 3.24, "HISS": 3.3, "HSE06, relaxed": 2.45}, "calculated_static_permittivity_in_the_correction": 13.2, "charges": [{"charge": "0", "starting_structures": "48", "it_is": "a peroxide ion", "bonds": ["O–O at 1.474 Å"], "its_anions": [{"atom": "O", "its_metals_(and_how_many_O_each_has)": "Zn at 2.10 Å (4 O), In at 2.20 Å (6 O), In at 2.23 Å (6 O)", "Bader_charge_e": -0.74}, {"atom": "O", "its_metals_(and_how_many_O_each_has)": "In at 2.30 Å (6 O), In at 2.41 Å (7 O), In at 2.44 Å (6 O)", "Bader_charge_e": -0.68}], "from_the_chosen_site_Å": 3.03, "film's_change": {"furthest_move": "O by 0.71 Å", "move_over_0.5_Å": "2 O", "bonds_broken": "1 Ga–O and 1 Zn–O", "bonds_made": "2 Zn–O"}, "atoms_within_3.5_Å_xyz": "O 0.18 -0.70 -0.13; O -0.18 0.70 0.13; Zn 0.02 -1.12 -2.18; In 2.36 -0.93 0.15; In -1.57 -1.94 0.49; In -1.77 1.14 1.74; In -0.71 2.12 -1.75; In 1.32 2.57 0.60; O 2.73 1.13 -0.11; O 0.40 0.62 -2.88; O -1.19 -1.18 2.47; O -0.83 2.84 0.73; O -3.03 -0.40 0.80; O -1.47 -2.25 -1.75; O 2.01 -1.47 -2.07; O 1.25 0.44 3.08; O -2.51 1.17 -2.01; O 1.96 -2.11 1.86", "its_own_atoms'_wavenumbers_cm⁻¹": [841, 477, 389, 354, 302, 276], "formation_energy_eV": {"r²SCAN": 0.64, "HSE06": 1.0, "DD-PBE0": 1.01, "HISS": 1.1, "HSE06, relaxed": 0.98}, "to_add_for_a_free_energy_eV": {"against": "0.2 bar of O₂"}}, {"charge": "−1", "starting_structures": "9, of which 5 spread the hole over many atoms", "its_anions": [{"atom": "O", "its_metals_(and_how_many_O_each_has)": "Ga at 1.95 Å (5 O), In at 2.12 Å (6 O), In at 2.32 Å (6 O), In at 2.36 Å (7 O)", "Bader_charge_e": -1.28, "spin": 0.05}], "atoms_with_at_least_0.1_of_the_hole's_spin": [{"atom": "O", "its_metals_(and_how_many_O_each_has)": "Zn at 1.95 Å (4 O), Ga at 1.99 Å (5 O), Zn at 2.15 Å (5 O), In at 2.20 Å (5 O)", "Bader_charge_e": -1.13, "spin": 0.31, "is_the_defect's_own_atom": false}, {"atom": "O", "its_metals_(and_how_many_O_each_has)": "Zn at 1.95 Å (5 O), In at 2.11 Å (5 O), In at 2.16 Å (5 O), In at 2.62 Å (6 O)", "Bader_charge_e": -1.2, "spin": 0.15, "from_the_first_Å": 2.59, "is_the_defect's_own_atom": false}], "from_the_chosen_site_Å": 3.39, "film's_change": {"furthest_move": "O by 1.22 Å", "move_over_0.5_Å": "4 O, 1 In and 3 Zn", "bonds_broken": "2 In–O and 4 Zn–O", "bonds_made": "2 In–O and 5 Zn–O"}, "atoms_within_3.5_Å_xyz": "O 0.00 0.00 0.00; Ga 1.37 -0.25 1.36; In 0.22 1.67 -1.29; In -2.30 -0.21 -0.24; In 0.65 -1.73 -1.47; O -0.22 -0.86 2.39; O -1.48 -1.44 -1.87; O 1.33 0.11 -2.45; O 2.59 -1.05 0.02; O 2.00 1.55 1.31; O -1.94 1.59 -1.40; O 0.52 -3.00 0.24; O -0.06 3.26 0.21; Zn -1.50 0.51 2.90; O -2.97 0.24 1.69; Ga 0.79 2.86 1.76; O -2.44 -2.34 0.72", "formation_energy_eV": {"r²SCAN": 0.04, "HSE06": 0.66, "DD-PBE0": 0.34, "HISS": 0.5, "HSE06, relaxed": 0.4}, "of_which_the_images'_correction_in_r²SCAN_eV": 0.07, "the_hole_as_it_relaxed_in_HSE06_directly,_with_that_method's_lengths_and_spins": {"its_anions": [{"atom": "O", "its_metals_(and_how_many_O_each_has)": "Ga at 1.98 Å (5 O), In at 2.13 Å (6 O), In at 2.36 Å (7 O), In at 2.39 Å (6 O)", "spin": 0.22}], "atoms_with_at_least_0.1_of_the_hole's_spin": [{"atom": "O", "its_metals_(and_how_many_O_each_has)": "Ga at 1.95 Å (5 O), Zn at 2.00 Å (4 O), In at 2.23 Å (5 O)", "spin": 0.64, "is_the_defect's_own_atom": false}, {"atom": "O", "its_metals_(and_how_many_O_each_has)": "Ga at 1.98 Å (5 O), In at 2.13 Å (6 O), In at 2.36 Å (7 O), In at 2.39 Å (6 O)", "spin": 0.22, "from_the_first_Å": 2.23, "is_the_defect's_own_atom": true}], "from_the_chosen_site_Å": 3.42, "from_the_other_charges'_forms_Å": {"0": 2.5, "−2": 0.1}, "film's_change": {"furthest_move": "In by 0.94 Å", "move_over_0.5_Å": "1 In, 4 O and 3 Zn", "bonds_broken": "1 In–O and 4 Zn–O", "bonds_made": "2 In–O and 3 Zn–O"}, "formation_energy_eV": {"HSE06, relaxed": 0.4}}}, {"charge": "−2", "starting_structures": "39", "it_is": "an oxide ion", "its_anions": [{"atom": "O", "its_metals_(and_how_many_O_each_has)": "Ga at 1.98 Å (5 O), In at 2.09 Å (6 O), In at 2.28 Å (6 O), In at 2.32 Å (7 O)", "Bader_charge_e": -1.3}], "from_the_chosen_site_Å": 3.42, "film's_change": {"furthest_move": "O by 1.20 Å", "move_over_0.5_Å": "4 O, 2 In and 3 Zn", "bonds_broken": "1 In–O and 4 Zn–O", "bonds_made": "4 In–O and 5 Zn–O"}, "atoms_within_3.5_Å_xyz": "O 0.00 0.00 0.00; Ga 1.32 -0.27 1.45; In 0.22 1.65 -1.27; In -2.26 -0.24 -0.16; In 0.66 -1.73 -1.40; O -0.19 -0.94 2.42; O 2.54 -1.09 0.09; O -1.48 -1.47 -1.82; O 1.34 0.08 -2.44; O 1.99 1.52 1.33; O -1.95 1.57 -1.36; O 0.43 -3.08 0.23; O -0.06 3.24 0.26; Zn -1.48 0.43 2.92; Ga 0.80 2.83 1.80; O -3.00 0.22 1.74; O -2.43 -2.38 0.79", "its_own_atoms'_wavenumbers_cm⁻¹": [558, 439, 340], "highest_filled_Kohn–Sham_level,_where_it's_over_the_valence_edge_and_lies_at_the_defect,_from_the_conduction_edge_eV": {"HSE06": -1.82, "HSE06, relaxed": -1.85}, "formation_energy_eV": {"r²SCAN": -0.81, "HSE06": -0.83, "DD-PBE0": -1.55, "HISS": -1.59, "HSE06, relaxed": -0.9}, "of_which_the_images'_correction_in_r²SCAN_eV": 0.31, "to_add_for_a_free_energy_eV": {"against": "0.2 bar of O₂"}}], "between_the_charges'_forms_in_r²SCAN_Å": {"0 and −1": 2.5, "0 and −2": 2.5, "−1 and −2": 0.1}, "levels_from_the_conduction_edge_eV": {"(0/−2)": {"r²SCAN": -0.73, "HSE06": -0.91, "DD-PBE0": -1.28, "HISS": -1.35, "HSE06, relaxed": -0.94}, "(0/−1)": {"r²SCAN": -0.59, "HSE06": -0.34, "DD-PBE0": -0.66, "HISS": -0.6, "HSE06, relaxed": -0.58}, "(−1/−2)": {"r²SCAN": -0.86, "HSE06": -1.49, "DD-PBE0": -1.89, "HISS": -2.09, "HSE06, relaxed": -1.31}}, "those_levels_over_the_valence_edge_eV": {"(0/−2)": {"r²SCAN": 0.55, "HSE06": 1.49, "DD-PBE0": 1.96, "HISS": 1.95, "HSE06, relaxed": 1.51}, "(0/−1)": {"r²SCAN": 0.68, "HSE06": 2.06, "DD-PBE0": 2.57, "HISS": 2.69, "HSE06, relaxed": 1.87}, "(−1/−2)": {"r²SCAN": 0.42, "HSE06": 0.91, "DD-PBE0": 1.34, "HISS": 1.21, "HSE06, relaxed": 1.14}}, "correlation_energy_U,_the_second_electron's_level_less_the_first's_eV": {"r²SCAN": -0.26, "HSE06": -1.15, "DD-PBE0": -1.23, "HISS": -1.49, "HSE06, relaxed": -0.72}, "stablest_of_these_charges_at_the_conduction_edge,_before_any_hop": {"r²SCAN": "−2", "HSE06": "−2", "DD-PBE0": "−2", "HISS": "−2", "HSE06, relaxed": "−2"}, "those_methods_agree_on_it": true, "notes": ["At charge 0, this is the form into which it settled while its hops were searched, 0.04 eV under the first search's lowest in r²SCAN."], "note_on_the_runs": "A run of rough relaxations has up to four, with the time of all and the steps of the longest.", "run_times": ["rough r²SCAN relaxations of a search, in our DFT code, 39 runs (161 to 162 atoms): 123 to 1,432 s each on 4 vCPUs (AMD EPYC, Intel Xeon).", "relaxations with a learned potential, and not DFT, 2 runs (162 atoms): 6 s each on one shared H100.", "r²SCAN relaxation and single point, in our DFT code, 5 runs (161 to 162 atoms): 167 to 416 s each on 8 vCPUs (AMD EPYC, Intel Xeon).", "single points in HSE06, DD-PBE0, HISS, with the search for lower states, in our DFT code, 4 runs (162 atoms): 41 to 129 s each on one H100.", "HSE06 relaxation and single point, in our DFT code, 5 runs (162 atoms): 26 to 51 s each on one H100.", "r²SCAN force constants by finite differences, in our DFT code, 4 runs (161 to 162 atoms): 187 to 1,288 s each on 8 vCPUs (AMD EPYC, Intel Xeon).", "the molecule O₂ in each method, in our DFT code (2 atoms): 48 s on one H200.", "rough r²SCAN relaxations of a search, in our DFT code (161 atoms): 8 s on one H200.", "r²SCAN relaxation and single point, in our DFT code (161 atoms): 17 s on one H200.", "single points in HSE06, DD-PBE0, HISS, with the search for lower states, in our DFT code (161 atoms): 44 s on one H200.", "HSE06 relaxation and single point, in our DFT code (161 atoms): 26 s on one H200.", "single points in r²SCAN, HSE06, DD-PBE0, HISS, with the search for lower states, in our DFT code (161 atoms): 134 s on one H200.", "single points in HSE06, with the search for lower states, in our DFT code (161 atoms): 34 s on one H200."]}